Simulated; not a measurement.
{"formula": "CdSe", "space_group": "P6_3mc", "property": "a dopant's or impurity's charge states, levels and formation energy", "of": {"defect": "Ca on Cd's site"}, "series": ["Guests on Cd's site in CdSe (P6_3mc)", "Ca on Cd's site in different crystals"], "results": {"r²SCAN+rVV10": {"method": {"name": "r²SCAN+rVV10 supercell at one k-point, searched from several starting structures in PBEsol, corrected for its size, and set against HSE06's band edges, with the energies of the states that are stable or nearly so from a larger supercell of 96 atoms at four k-points", "program": "VASP 6.6.1 for the supercells and the alignment of the band edges, and our DFT code for the host's permittivities, gap in HSE06 and competing phases, with our own scripts for the search, the relaxations and the size correction", "known_error": "As it's run here, against 16 measured levels of s and p elements on a site (12 in Si or Ge), this method was 0.09 eV off on average, or 7% of the gap (34% at worst), where guessing mid-gap is 31% off. That passed our mark. It gave no value for 2 more. The tests of the method as it's run here weren't blind: the calculation, and our rules for which values count, were refined after results on those cases had been seen, though nothing was fitted to them. Formation energies were checked only for 8 interstitial 3d metals in Si, and were 0.43 eV (16%) from measured ones on average, and mostly too low.", "formation_energies": "They are VASP's, all lowered by 0.01 eV, which is our DFT code's difference from it on single points at a charge of 0, each with its own elements. That is because VASP's PAW files here are lighter."}, "values": {"host_band_gap_in_HSE06_eV": 1.58, "stable_charges": [0], "transition_levels": [], "formation_energy_with_fermi_level_at_valence_band_top_eV": {"0": 0.84}, "formation_energy_with_fermi_level_in_mid_gap_eV": 0.84, "growth_for_these_energies": {"favours_the_defect": "most", "chemical_potentials_from_elements_at_0_K_eV": {"Ca": -3.2, "Cd": 0.0}, "in_equilibrium_with": ["solid CaSe from the Materials Project"]}}, "bader_charges": {"method": "Bader's partition of r²SCAN+rVV10's density in our DFT code, on VASP's structures and spins, in units of e. They are usually much smaller than formal charges.", "by_the_cell's_charge": {"0": {"guest": 1.49, "atom_that_it_replaces": 0.82, "nearest_neighbours": [{"element": "Se", "count": 4, "mean_charge": -0.98, "in_the_perfect_crystal": -0.82}]}}}, "second_code": {"method": "Our DFT code repeated the stable states in r²SCAN+rVV10 as single points on VASP's structures and spins, with its own PAW files and its own energies of the elements. It then searched each for a lower electronic state, with the spin free and the atoms held. The structures, the band edges, any change in a larger supercell and any hydrogen-like estimate are taken from the first calculation, so those aren't checked.", "formation_energy_from_the_elements_in_mid_gap": {"VASP_eV": -2.34, "dft_eV": -2.35, "difference_as_percent": -0.6}, "search_by_charge": {"0": "It found no state more than 0.05 eV lower."}}}, "HSE06": {"method": {"name": "HSE06 supercell at one k-point, with the atoms relaxed from where r²SCAN+rVV10 left them after a search in PBEsol, and corrected for its size, with r²SCAN+rVV10's changes of energy in a larger supercell of 96 atoms at four k-points", "program": "Our DFT code, after the semilocal runs in VASP 6.6.1, with our own scripts for the search, the relaxations and the size correction", "known_error": "As it's run here, against 18 measured levels of s and p elements on a site (13 in Si or Ge), this method was 0.08 eV off on average, or 9% of the gap (36% at worst), and mostly too high, where guessing mid-gap is 32% off. That passed our mark. The tests of the method as it's run here weren't blind: the calculation, and our rules for which values count, were refined after results on those cases had been seen, though nothing was fitted to them."}, "values": {"host_band_gap_eV": 1.58, "stable_charges": [0], "transition_levels": []}}, "DD-RSH-CAM": {"method": {"name": "DD-RSH-CAM supercell at one k-point, with the atoms relaxed from where r²SCAN+rVV10 left them after a search in PBEsol, and corrected for its size, with r²SCAN+rVV10's changes of energy in a larger supercell of 96 atoms at four k-points", "program": "Our DFT code, after the semilocal runs in VASP 6.6.1, with our own scripts for the search, the relaxations and the size correction", "known_error": "As it's run here, against 16 measured levels of s and p elements on a site (13 in Si or Ge), this method was 0.10 eV off on average, or 10% of the gap (42% at worst), and mostly too high, where guessing mid-gap is 31% off. That passed our mark. It gave no value for 2 more. The tests of the method as it's run here weren't blind: the calculation, and our rules for which values count, were refined after results on those cases had been seen, though nothing was fitted to them."}, "values": {"host_band_gap_eV": 2.1, "stable_charges": [0], "transition_levels": []}}}, "agreement": "The functionals r²SCAN+rVV10, HSE06 and DD-RSH-CAM agree that this defect stays neutral, with no donor or acceptor level. These results aren't independent: the hybrids start from r²SCAN+rVV10's structures and spins, or from each other's, and try no other charge, and r²SCAN+rVV10 takes HSE06's band edges.", "formation_energy_from_the_elements_in_mid_gap": {"about": "The guest comes from its element at 0 K, and any atom that it replaces returns to its own, so no compound limits their chemical potentials. The Fermi level is in the middle of HSE06's gap, and each method has its own lowest charge there. The elements have r²SCAN's structures and magnetic orders in each method, but for weak moments and moves worth under 0.05 eV, and any change that r²SCAN found in a larger supercell is added in each. Unless it's noted otherwise, the r²SCAN and rev-vdW-DF2 values are VASP's, shifted by our DFT code's difference from it on single points in r²SCAN. The HSE06 value comes from the same code and supercells as its levels, with no dispersion forces. The rev-vdW-DF2 value comes from single points in VASP on r²SCAN's structures and spins, at each charge within 0.5 eV of the lowest in r²SCAN. HSE06's and rev-vdW-DF2's formation energies haven't been checked against measurements.", "r²SCAN+rVV10": {"program": "VASP, shifted towards our DFT code", "charge": 0, "energy_eV": -2.35}, "HSE06": {"program": "our DFT code", "charge": 0, "energy_eV": -2.15, "by_charge_with_fermi_level_at_valence_band_top_eV": {"0": -2.15}}, "rev-vdW-DF2": {"program": "VASP, shifted towards our DFT code", "charge": 0, "energy_eV": -2.2}, "agreement": {"on_the_sign": "they agree", "spread_eV": 0.2, "spread_as_percent_of_the_mean_size": 9}}, "explaining_quantities": {"about": "These are for the first supercell, and the charges that came out stable, except those whose energy is only an estimate. Each functional relaxes from the last one's structure, and stops once it's predicted to gain under 8 meV more (16 in r²SCAN, after its first step), so distances may be a few hundredths of an Å off its own minimum, or still the last one's. One k-point can split bonds that should be equal, by as much as 6% for a soft centre in a narrow gap, and so a splitting of that size doesn't show a real distortion. A guest's move off its site may be false too. Orbitals are Kohn–Sham ones at the supercell's one k-point, which misses the band edges, and count from that functional's own valence-band top with no correction for the cell's charge, so they aren't transition levels. The nearest atoms needn't all be bonded.", "host_band_edges_on_r²SCAN+rVV10's_structure_with_the_mean_potentials_aligned": {"r²SCAN+rVV10": {"valence_band_top_eV": 0.0, "conduction_band_bottom_eV": 1.07}, "HSE06": {"valence_band_top_eV": -0.29, "conduction_band_bottom_eV": 1.3}}, "host_static_permittivity_in_r²SCAN_principal_values": [9.4, 9.4, 9.9], "r²SCAN+rVV10": {"moments_and_shares": "within VASP's atomic spheres", "nearest_atoms_of_the_replaced_atom_Å": {"Se": [2.64, 2.64, 2.64, 2.65]}, "by_charge": {"0": {"no_atom_moved_in_this_functional": true, "nearest_atoms_Å": {"Se": [2.78, 2.78, 2.78, 2.78]}, "guest_off_its_site_Å": 0.03, "largest_move_of_a_host_atom_Å": 0.16, "the_cell's_moment_μB": 0, "highest_filled_orbital": {"eV": -0.2, "percent_on_the_guest": 0}, "lowest_empty_orbital": {"eV": 2.19, "percent_on_the_guest": 1}}}}, "HSE06": {"moments_and_shares": "Hirshfeld's and Voronoi's, in our DFT code", "nearest_atoms_of_the_replaced_atom_Å": {"Se": [2.64, 2.64, 2.64, 2.65]}, "by_charge": {"0": {"no_atom_moved_in_this_functional": true, "nearest_atoms_Å": {"Se": [2.78, 2.78, 2.78, 2.78]}, "guest_off_its_site_Å": 0.03, "largest_move_of_a_host_atom_Å": 0.16, "the_cell's_moment_μB": 0, "highest_filled_orbital": {"eV": -0.22, "percent_on_the_guest": 1}, "lowest_empty_orbital": {"eV": 2.71, "percent_on_the_guest": 1}}}}, "DD-RSH-CAM": {"moments_and_shares": "Hirshfeld's and Voronoi's, in our DFT code", "nearest_atoms_of_the_replaced_atom_Å": {"Se": [2.64, 2.64, 2.64, 2.65]}, "by_charge": {"0": {"no_atom_moved_in_this_functional": true, "nearest_atoms_Å": {"Se": [2.78, 2.78, 2.78, 2.78]}, "guest_off_its_site_Å": 0.03, "largest_move_of_a_host_atom_Å": 0.16, "the_cell's_moment_μB": 0, "highest_filled_orbital": {"eV": -0.22, "percent_on_the_guest": 1}, "lowest_empty_orbital": {"eV": 3.24, "percent_on_the_guest": 1}}}}}, "structure": {"host": {"relaxed_in": "r²SCAN+rVV10", "relaxed_by": "our DFT code", "cell": {"a": 4.316, "c": 7.043}, "sites": [["Cd", "2b", "1/3", "2/3", 0], ["Se", "2b", "1/3", "2/3", 0.3757]], "starting_structure": "a measured one from the Crystallography Open Database"}, "defect_in_r²SCAN+rVV10": {"supercell_vectors_Å": [[8.633, 0.0, -7.043], [-4.316, 7.476, -7.043], [4.316, 7.476, 7.043]], "the_16_nearest_atoms_from_the_guest_by_charge_Å": {"0": [["Se", 0.0, 2.63, -0.9], ["Se", 2.28, -1.32, -0.89], ["Se", -2.27, -1.33, -0.9], ["Se", 0.01, -0.01, 2.78], ["Se", 0.01, 0.0, -4.33], ["Cd", -2.17, -1.27, -3.53], ["Cd", 0.01, 2.52, -3.53], ["Cd", 2.2, -1.27, -3.52], ["Cd", -2.17, 3.76, 0.05], ["Cd", -4.35, -0.02, 0.01], ["Cd", 2.17, 3.77, 0.02], ["Cd", 4.36, -0.01, 0.04], ["Cd", -2.17, -3.78, 0.05], ["Cd", -2.16, -1.25, 3.58], ["Cd", 2.19, -3.78, 0.01], ["Cd", 0.01, 2.5, 3.59]]}}}, "notes": {"on all the methods": ["Charges from +2 to −2 were calculated, in a supercell of 48 atoms whose images lie 11.1 Å apart. There, at one mean-value k-point, away from Γ, VASP relaxed 24 defect structures with PBEsol, and then, with r²SCAN+rVV10, the best at each charge that the defect held. A relaxation stops, often at its first step in the second functional, once it is predicted to gain under 4 meV more in the first or 8 meV in the second (16 after its first step), and that gain is counted. One that runs out of steps may have up to 50 meV left. The size correction (after Kumagai and Oba) uses a static permittivity of 9.4 to 10.0 by axis. Of the structures in PBEsol, 4 began from random distortions, at a charge of 0. Where PBEsol left other forms near the best there, the lowest few were relaxed in r²SCAN+rVV10 too. That stage found no clearly lower state that is counted.", "At a charge of 0, it has 4 Se at 2.78 Å, where Cd had 4 Se at 2.64 Å.", "An electron that might trap itself beside it wasn't sought.", "Only the nearest neighbours are listed, so longer bonds may be left out.", "Every value leaves out spin–orbit coupling, which in r²SCAN+rVV10 narrows the host's gap by 0.12 eV (11%).", "The host was relaxed with its symmetry kept. On a coarser k-mesh that both codes took, VASP's gap with the supercell's PAW files differs from our DFT code's in HSE06 by −0.005 eV (−0.3%), and in DD-RSH-CAM by +0.011 eV (+0.5%).", "DD-RSH-CAM's share of exact exchange comes from the electronic permittivity in r²SCAN, and wasn't made self-consistent. Fitted to the screening in the random-phase approximation on r²SCAN's bands, its inverse range is 1.19 Å⁻¹.", "The search can still miss a lower structure. In 91 settled defects of a random sample, twelve further random starting structures at each charge that they held lowered the least energy at some Fermi level by over 0.1 eV in 11, in r²SCAN's first supercell. The median of those falls was 0.4 eV (17% of the gap), and the largest 1.9 eV. Counting unstable charges too, 27 of 424 states fell by over 0.1 eV. This record's values include no such further random structures.", "To scale any error here, 0.1 eV is 6.3% of this crystal's gap in HSE06. The tests and other runs of ours that the methods' notes cite mostly used earlier builds of the programs."], "on r²SCAN+rVV10": ["Aligned by the mean electrostatic potential, HSE06's valence-band top lies 0.29 eV below r²SCAN+rVV10's, and its conduction-band bottom 0.22 eV above r²SCAN+rVV10's, whose gap is 1.07 eV with the supercell's settings. Unless it is said below, a deep level stays put while those edges move, so its depth changes by that edge's shift.", "With r²SCAN+rVV10, VASP also relaxed the states that are stable or nearly so in a larger supercell, of 96 atoms whose images lie 14.1 Å apart, and corrected them likewise. That changed their energies by −0.01 eV at 0. In that cell they and the perfect crystal were last relaxed with four k-points in place of one, which by itself changed their energies by up to 0.01 eV. The results include those changes, while the structures are the first cell's. Any other charge takes the change of the nearest one that was repeated. Counting from the valence-band top, the first cell alone gave no level in the gap.", "The defect is neutral at every Fermi level, with no level in the gap.", "With the Fermi level at the valence-band top, the formation energy is 1.95 eV at a charge of +2. By these runs that charge is never stable, and in a larger cell the defect may not keep it.", "The chemical potentials rest on energies at 0 K in r²SCAN+rVV10, by our DFT code, of the elements, the host and any competing phases, each relaxed within its symmetry and searched for lower magnetic states in small cells. Those phases were picked from lists of known and predicted crystals by earlier calculations and learned potentials' estimates, so one may have been missed. Unmeasured cells that seem to be only the host with a little of the guest weren't counted.", "The formation energy depends only on the difference between the two chemical potentials, and other pairs may give the same."], "on HSE06": ["Our DFT code then relaxed the perfect cell and two of the defect's structures in HSE06, on the same lattice but without dispersion forces. The perfect cell's atoms hardly moved. The valence-band top and the gap of 1.58 eV are HSE06's by our DFT code for the crystal's own cell, whose atoms were relaxed likewise, but on a k-mesh and with its symmetry kept. That hardly changed the gap.", "At each structure's end our DFT code searched for a lower electronic state, with the net spin free. The atoms were held in that search, so it can miss a state that is lower only once they have moved. For the states that count it found none more than 0.03 eV lower.", "With r²SCAN+rVV10, VASP also relaxed the states that are stable or nearly so in a larger supercell, of 96 atoms whose images lie 14.1 Å apart, and corrected them likewise. That changed their energies by −0.01 eV at 0. In that cell they and the perfect crystal were last relaxed with four k-points in place of one, which by itself changed their energies by up to 0.01 eV. HSE06 wasn't run in that cell, and its energies at those charges are given the same changes. Any other charge takes the change of the nearest one that was repeated.", "The defect is neutral at every Fermi level, with no level found in the gap. No positive state was found to be stable in the gap (though the crossing (+2/0) lies only 0.43 eV inside the valence band). No negative state was found to be stable in the gap.", "Counting from the valence-band top, the study from r²SCAN+rVV10's energies, in the same gap, has no level in the gap.", "The defect's own relaxation in HSE06 gained 0.01 eV at +2 and 0.00 eV at 0."], "on DD-RSH-CAM": ["Our DFT code then relaxed the perfect cell and two of the defect's structures in DD-RSH-CAM, on the same lattice but without dispersion forces. The perfect cell's atoms hardly moved. The valence-band top and the gap of 2.10 eV are DD-RSH-CAM's by our DFT code for the crystal's own cell, whose atoms were relaxed likewise, but on a k-mesh and with its symmetry kept. That hardly changed the gap. DD-RSH-CAM's share of exact exchange falls from 100% at short range to 16% at long range, which is the inverse of the crystal's electronic permittivity, and is half way between at 0.4 Å.", "At each structure's end our DFT code searched for a lower electronic state, with the net spin free. The atoms were held in that search, so it can miss a state that is lower only once they have moved. For the states that count it found none more than 0.03 eV lower.", "With r²SCAN+rVV10, VASP also relaxed the states that are stable or nearly so in a larger supercell, of 96 atoms whose images lie 14.1 Å apart, and corrected them likewise. That changed their energies by −0.01 eV at 0. In that cell they and the perfect crystal were last relaxed with four k-points in place of one, which by itself changed their energies by up to 0.01 eV. DD-RSH-CAM wasn't run in that cell, and its energies at those charges are given the same changes. Any other charge takes the change of the nearest one that was repeated.", "The defect is neutral at every Fermi level, with no level found in the gap. No positive state was found to be stable in the gap (though the crossing (+2/0) lies only 0.21 eV inside the valence band). No negative state was found to be stable in the gap.", "Counting from the valence-band top, the study from r²SCAN+rVV10's energies, in HSE06's gap of 1.6 eV, has no level in the gap.", "At a charge of +2 it can rearrange, but the best such structure that was found misses being stable by 0.42 eV where it comes nearest: it has 4 Se at 2.71 to 2.85 Å, where Cd had 4 Se at 2.64 Å, and lies 0.7 Å off the site, and 2 Se atoms have moved 1.0 to 1.1 Å off their sites, and two Se have formed a bond of 2.37 Å.", "The defect's own relaxation in DD-RSH-CAM gained 0.01 eV at +2 and 0.00 eV at 0."]}, "run_times": ["HSE06 single point, with a search for lower states, in our DFT code (48 atoms): 189 s on 8 vCPUs (AMD EPYC).", "HSE06 relaxation, with a search for lower states, in our DFT code, 3 runs (48 atoms): 92 to 684 s each on 8 vCPUs (AMD EPYC, Intel Xeon).", "HSE06 band edges of the host in our DFT code (4 atoms): 6 s on 16 vCPUs (AMD EPYC).", "HSE06 relaxation of the host's own cell in our DFT code (4 atoms): 55 s on 8 vCPUs (Intel Xeon).", "DD-RSH-CAM single point, with a search for lower states, in our DFT code (48 atoms): 236 s on 8 vCPUs (AMD EPYC).", "DD-RSH-CAM relaxation, with a search for lower states, in our DFT code, 3 runs (48 atoms): 107 to 440 s each on 8 vCPUs (AMD EPYC).", "DD-RSH-CAM band edges of the host in our DFT code (4 atoms): 9 s on 16 vCPUs (AMD EPYC).", "DD-RSH-CAM relaxation of the host's own cell in our DFT code (4 atoms): 51 s on 8 vCPUs (Intel Xeon).", "HSE06 single point of a reference in our DFT code, 2 runs (1 to 2 atoms): 12 to 17 s each on 8 vCPUs (AMD EPYC).", "r²SCAN+rVV10 single point, with a search for lower states, in our DFT code, 2 runs (48 atoms): 43 to 90 s each on 8 vCPUs (AMD EPYC, Intel Xeon).", "r²SCAN+rVV10 single point of a reference in our DFT code, 2 runs (1 to 2 atoms): 4 s each on 8 vCPUs (AMD EPYC)."]}